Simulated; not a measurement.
{"formula": "Cu2Au7", "space_group": "P-62m", "property": "relaxed structure and formation energy", "method": {"name": "r²SCAN", "program": "dft", "known_error": "On alloys and other crystals with few anions or none in our tests, it missed measured formation enthalpies by 0.05 eV per atom and volumes by 1.5% on average. Its competing phases and elements may have used any of our builds. Put on one zero, their energies agreed within 0.13 meV per atom in nine of ten, but about one magnetic run in fifty ended in another state."}, "notes": ["A learned potential took the relaxation's first steps, and DFT finished it. No distortion of lower symmetry was looked for, except any that an order of spins or orbitals brings, so the crystal may be unstable against one.", "The values with spin–orbit coupling rest on a further run, with no atom moved. All the others leave it out.", "The hull is built from a list of measured and predicted phases of these elements, in the same method. Most of those were relaxed by a learned potential and then loosely by DFT, which in a few left the potential's cell as it was.", "In our tests the cohesive energies of 22 transition metals missed by 0.4 eV per atom on average, and a compound carries its elements' errors in proportion.", "The states at the Fermi level are averaged over about 0.1 eV.", "A label such as Au1 counts that element's sites, in the structure's order.", "The formation energy is relative to fcc Cu and fcc Au."], "caution": "Some of these results are doubtful; see the notes after them.", "structure": {"cell": {"a": 7.75, "c": 2.842}, "sites": [["Cu", "2c", "1/3", "2/3", 0], ["Au", "1b", 0, 0, 0.5], ["Au", "3f", 0.3155, 0, 0], ["Au", "3g", 0.6303, 0, 0.5]], "relaxed_in": "r²SCAN", "before_relaxation": {"source": "a calculated one from the Alexandria database", "space_group": "P-62m", "cell": {"a": 7.772, "c": 2.939}, "sites": [["Cu", "2c", "1/3", "2/3", 0], ["Au", "1b", 0, 0, 0.5], ["Au", "3f", 0.3146, 0, 0], ["Au", "3g", 0.63, 0, 0.5]]}}, "values": {"formation_energy_eV_per_atom": 0.014, "energy_above_hull_meV_per_atom": 45, "cohesive_energy_eV_per_atom": 3.51, "band_gap_eV": 0.0, "states_at_fermi_level_per_eV_per_atom": 0.26, "unenhanced_sommerfeld_coefficient_mJ_per_K2_per_mol_of_atoms": 0.62, "density_g_per_cm3": 16.91, "volume_Å3_per_atom": 16.43, "magnetic_order": "none", "formation_energy_with_spin_orbit_eV_per_atom": 0.008, "band_gap_with_spin_orbit_eV": 0.0, "states_at_fermi_level_with_spin_orbit_per_eV_per_atom": 0.28, "dimensions_of_bonding": 3, "is_polar": false, "nearest_neighbours_Å": {"Cu–Au": 2.65, "Au–Au": 2.82}, "neighbours": {"Cu": "9 Au (3 at 2.65 and 6 at 2.84 Å) and 2 Cu at 2.84 Å", "Au1": "11 Au (6 at 2.83, 2 at 2.84 and 3 at 2.86 Å)", "Au2": "2 Cu at 2.65 Å and 10 Au at 2.82 to 3.03 Å [anticuboctahedron]", "Au3": "9 Au at 2.82 to 3.03 Å and 4 Cu at 2.84 Å"}, "lowest_mixture_of_other_formulas": [{"formula": "CuAu2", "space_group": "I4/mmm", "share_of_atoms": 0.667, "formation_energy_eV_per_atom": -0.046, "structure_is_from": "Alexandria"}, {"formula": "Au", "share_of_atoms": 0.333}], "energy_above_that_mixture_meV_per_atom": 45}, "notes_on_the_results": {"notes": ["Another structure of this formula, one from Alexandria in space group P-31m, lies 16 meV per atom below the crystal. That structure has a formation energy of −0.002 eV per atom and 16.4 Å³ per atom, and is listed with 9 atoms in its primitive cell. On its own mesh of k-points, that structure's gap is zero in r²SCAN.", "No lower state came from starting with parallel or opposed spins."]}, "run_times": {"relaxation_and_ground_state": ["The learned potential PET-MAD, first guess at the structure, which DFT may not use (9 atoms): 9 s on 4 vCPUs (AMD EPYC).", "r²SCAN single point, 10 runs: from 11 s (9 atoms, 300 k-points, light settings) to 59 s (18 atoms, 150 k-points, spin-polarised, light settings) on 4 vCPUs (Intel Xeon), summing to 4.8 min.", "r²SCAN single point (18 atoms, 216 k-points, spin-polarised, light settings): 57 s on 16 vCPUs (Intel Xeon).", "r²SCAN relaxation (9 atoms, 325 k-points, 5 steps): 18 s on 4 vCPUs (Intel Xeon).", "r²SCAN single point with band energies (9 atoms, 350 k-points, bands at 164 k-points): 25 s on 16 vCPUs (Intel Xeon).", "r²SCAN single point with density of states (9 atoms, 160 k-points, 1,280-point k-mesh for the density of states): 18 s on 4 vCPUs (Intel Xeon).", "r²SCAN+SOC single point with density of states (9 atoms, 160 k-points, 1,280-point k-mesh for the density of states): 36 s on 16 vCPUs (Intel Xeon).", "Together these used 54 vCPU-minutes."]}}